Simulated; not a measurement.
{"formula": "LaCuAl3", "space_group": "I4mm", "property": "vacancy", "of": {"defect": "La vacancy", "charge": 0}, "method": {"name": "r²SCAN supercell, relaxed in a fixed cell", "program": "dft", "known_error": "In 25 pure metals the vacancy's energy was 0.3 eV from the measured one on average and up to 1.1 eV off; no alloy or metallic compound was checked, and of magnetic compounds only two oxides, whose O vacancies were 0.3 and 0.9 eV too high."}, "notes": ["It is in a supercell of 50 atoms that repeats every 9.6 Å.", "In the compound the chemical potential of La is at most its element's, and wherever it is lower, the vacancy costs less by as much."], "structure": {"cell": {"a": 4.286, "c": 10.669}, "sites": [["La", "2a", 0, 0, 0], ["Cu", "2a", 0, 0, 0.3655], ["Al", "2a", 0, 0, 0.5937], ["Al", "4b", 0, 0.5, 0.25]], "relaxed_in": "r²SCAN", "starting_structure": "a calculated one from the Materials Project"}, "values": {"formation_energy_with_its_atom_put_in_its_element_eV": 4.57, "the_same_with_no_atom_moved_eV": 4.77, "element_as": "double hcp La (space group P6_3/mmc)", "change_of_net_moment_muB": 0.0}, "ground_state": {"method": "r²SCAN", "program": "dft", "energy_above_hull_meV_per_atom": 0, "magnetic_order": "none"}, "notes_on_the_results": {"notes": ["Relaxing moves the nearest atoms: 12 Al by between 0.19 Å inwards and 0.02 Å outwards; 4 Cu by 0.05 Å outwards.", "A learned potential (PET-OMat) gave DFT its first guess, and found no other low minimum by pushing the atoms around this vacancy."]}, "run_times": {"this_property": ["The learned potential PET-OMat, relaxations of a supercell with a vacancy (49 atoms, 1 defect position): 27 s on 16 vCPUs (Intel Xeon).", "r²SCAN relaxation in a fixed cell, 2 runs (18 k-points, 4 steps): 30 s (49 atoms) and 34 s (50 atoms) on 16 vCPUs (AMD EPYC).", "r²SCAN single point, 5 runs: from 14 s (49 atoms, 18 k-points) to 2.7 min (49 atoms, 160 k-points) on 16 vCPUs (AMD EPYC), summing to 5.0 min.", "r²SCAN single point (5 atoms, 180 k-points): 10 s on 4 vCPUs (AMD EPYC).", "Together these used 1.8 vCPU-hours.", "Its runs, timed or not, include those on the perfect crystal, but not any shared ones behind its element's energy."]}}